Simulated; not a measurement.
{"formula": "RhPd3Cu2", "space_group": "P4/mmm", "property": "magnetic ground state among collinear orders", "method": {"name": "r²SCAN", "program": "dft", "known_error": "On metals with no moment on V to Ni or in an f shell in our tests, it told rightly whether a magnet has a net moment or is an antiferromagnet in 4 of 7, gave moments to 7 of 18 that have no magnetic order, and made weak magnets' moments several times too large. Its competing phases and elements may have used any of our builds. Put on one zero, their energies agreed within 0.13 meV per atom in nine of ten, but about one magnetic run in fifty ended in another state."}, "notes": ["The moments are spins alone, and a site's is that within a sphere whose radius is about 0.4 of its atom's shortest bond.", "A label such as Pd2 counts that element's sites, in the structure's order.", "r²SCAN can give a metal moments that are too large, or that the real one lacks, and can choose the wrong order."], "caution": "Some of these results are doubtful; see the notes after them.", "structure": {"cell": {"a": 2.75, "c": 10.85}, "sites": [["Rh", "1a", 0, 0, 0], ["Pd", "1d", 0.5, 0.5, 0.5], ["Pd", "2h", 0.5, 0.5, 0.1774], ["Cu", "2g", 0, 0, 0.3394]], "relaxed_in": "r²SCAN", "starting_structure": "a calculated one from the Alexandria database"}, "values": {"magnetic_order": "ferromagnetic", "kind_of_order_is_decided_in_this_method": true, "net_moment_μB_per_formula_unit": 1.77, "magnetisation_T": 0.25, "site_moments_μB": {"Rh": 1.14, "Pd2": 0.33}, "spin_polarisation_at_fermi_level_percent": -33, "list_of_orders": [{"order": "parallel spins", "energy_meV_per_magnetic_atom": 0}, {"order": "spins opposed in none of the Rh–Rh pairs at 2.75 Å and all at 10.82 Å", "energy_meV_per_magnetic_atom": 12.7}, {"order": "spins opposed in 1/4 of the Rh–Rh pairs at 2.75 Å and none at 10.82 Å (0.9 μB on Rh)", "energy_meV_per_magnetic_atom": 87}, {"order": "spins opposed in 1/4 of the Rh–Rh pairs at 2.75 Å and all at 10.82 Å (0.9 μB on Rh)", "energy_meV_per_magnetic_atom": 88}, {"order": "spins opposed in all of the Rh–Rh pairs at 2.75 Å and all at 10.82 Å (0.6 μB on Rh)", "energy_meV_per_magnetic_atom": 127}]}, "ground_state": {"method": "r²SCAN", "program": "dft", "energy_above_hull_meV_per_atom": 44}, "notes_on_the_results": {"notes": ["By their coarse meshes of k-points, the list's energies can be several meV off.", "The polarisation is averaged over about 0.1 eV, and is negative since it favours the minority spin.", "This is the lowest state found from 11 collinear starts. The list's distances and energies, per Rh, are from rougher runs with fewer k-points, on the structure relaxed from parallel spins. With the two compared states relaxed and with the full k-points, the best other state lies 8.3 meV per Rh higher. The list leaves out further states, from +123 up.", "The ground state leaves out spin–orbit coupling, which is strong on Rh, and can change or remove the moments, and with them the order and any gap."]}}